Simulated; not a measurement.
{"formula": "ZnB12O14(OH)10", "space_group": "P2_1/c", "property": "formation and cohesive energy", "units": {"formation energy": "eV per atom", "cohesive energy": "eV per atom"}, "notes": ["These energies are for 0 K, without zero-point motion, and without spin–orbit coupling unless their method names it.", "The starting structure is a measured one from the Crystallography Open Database, with 94 atoms in the primitive cell.", "A method without structure_from relaxed the crystal itself. Its time sums all of its runs on this crystal, with any search of magnetic orders. A method with structure_from starts from that ground state, whose runs its time leaves out, and so does one with relaxed_again_from, which then relaxes the crystal by its own method. Runs on elements and free atoms, which many crystals share, are mostly left out too. Machines differ, so like runs' times can differ severalfold. K-points are counted before symmetry."], "calculated": {"the local density approximation": [{"method": "LDA", "program": "our DFT code", "notes": ["Its PAW files were made for PBE, and in tests two programs' LDA formation energies typically differed by 0.01 eV per atom, and by 0.02 in oxides."], "caution": "Some of these results are doubtful; see the notes after them.", "values": {"formation energy": -2.246}, "vCPU_hours": 1.1, "longest_run": "Our DFT code, LDA single point with band energies (94 atoms, 12 k-points, bands at 60 k-points): 53 s on 16 vCPUs (Intel Xeon)", "notes_on_the_results": {"notes": ["Its relaxation moved far from the starting structure, so its bonding may differ from the real crystal's."]}}], "GGAs": [{"method": "BLYP", "program": "our DFT code", "values": {"formation energy": -1.981}, "vCPU_hours": 1.4, "longest_run": "Our DFT code, BLYP single point with band energies (94 atoms, 12 k-points, bands at 50 k-points): 63 s on 16 vCPUs (AMD EPYC)"}, {"method": "PBE", "program": "VASP 6.6.1", "values": {"formation energy": -1.937}}, {"method": "PBE", "program": "our DFT code", "values": {"formation energy": -1.938}, "vCPU_hours": 1.2, "longest_run": "Our DFT code, PBE single point with band energies (94 atoms, 12 k-points, bands at 50 k-points): 72 s on 16 vCPUs (AMD EPYC)"}, {"method": "PBEsol", "program": "our DFT code", "values": {"formation energy": -2.021}, "vCPU_hours": 0.96, "longest_run": "Our DFT code, PBEsol relaxation (94 atoms, 54 k-points, 2 steps): 43 s on 16 vCPUs (Intel Xeon)"}, {"method": "PBEsol", "program": "VASP 6.6.1", "values": {"formation energy": -2.021}}, {"method": "revPBE", "program": "our DFT code", "values": {"formation energy": -1.816}, "vCPU_hours": 1.0, "longest_run": "Our DFT code, revPBE relaxation (94 atoms, 12 k-points, 12 steps): 60 s on 16 vCPUs (AMD EPYC)"}, {"method": "RPBE", "program": "our DFT code", "values": {"formation energy": -1.811}, "vCPU_hours": 1.3, "longest_run": "Our DFT code, RPBE relaxation (94 atoms, 12 k-points, 10 steps): 71 s on 16 vCPUs (AMD EPYC)"}], "GGAs with dispersion forces": [{"method": "BEEF-vdW", "program": "VASP 6.6.1", "values": {"formation energy": -1.891}}, {"method": "optB86b-vdW", "program": "VASP 6.6.1", "values": {"formation energy": -2.019}}, {"method": "optB88-vdW", "program": "VASP 6.6.1", "values": {"formation energy": -2.064}}, {"method": "PBE+D3", "program": "our DFT code", "values": {"formation energy": -1.96}, "vCPU_hours": 0.94, "longest_run": "Our DFT code, PBE+D3 relaxation (94 atoms, 12 k-points, 10 steps): 46 s on 16 vCPUs (AMD EPYC)"}, {"method": "rev-vdW-DF2", "program": "VASP 6.6.1", "values": {"formation energy": -2.015}}, {"method": "revPBE+D3", "program": "our DFT code", "values": {"formation energy": -1.854}, "vCPU_hours": 0.94, "longest_run": "Our DFT code, revPBE+D3 relaxation (94 atoms, 12 k-points, 10 steps): 47 s on 16 vCPUs (AMD EPYC)"}, {"method": "rVV10", "program": "VASP 6.6.1", "values": {"formation energy": -2.015}}, {"method": "vdW-DF-cx", "program": "VASP 6.6.1", "values": {"formation energy": -1.984}}, {"method": "vdW-DF2", "program": "VASP 6.6.1", "values": {"formation energy": -2.035}}, {"method": "vdW-DF3-opt2", "program": "VASP 6.6.1", "values": {"formation energy": -2.044}}], "meta-GGAs": [{"method": "LAK", "program": "VASP 6.6.1", "values": {"formation energy": -2.048}}, {"method": "MS2", "program": "VASP 6.6.1", "values": {"formation energy": -1.954}}, {"method": "revTPSS", "program": "VASP 6.6.1", "notes": ["In our tests this functional took one or more elements, which it isn't run on, to energies that seem too low by over 0.1 eV per atom. A compound could do the same."], "values": {"formation energy": -1.877}}, {"method": "r²SCAN", "program": "our DFT code", "values": {"formation energy": -2.065, "cohesive energy": 5.62}, "vCPU_hours": 0.93, "longest_run": "Our DFT code, r²SCAN relaxation (94 atoms, 54 k-points, 2 steps): 44 s on 16 vCPUs (AMD EPYC)"}, {"method": "r²SCAN", "program": "VASP 6.6.1", "values": {"formation energy": -2.058, "cohesive energy": 5.59}}, {"method": "r²SCAN+D3", "program": "our DFT code", "values": {"formation energy": -2.078}, "vCPU_hours": 1.2, "longest_run": "Our DFT code, r²SCAN+D3 relaxation (94 atoms, 54 k-points, 2 steps): 60 s on 16 vCPUs (Intel Xeon)"}, {"method": "r²SCAN+D4", "program": "our DFT code", "values": {"formation energy": -2.082}, "vCPU_hours": 1.3, "longest_run": "Our DFT code, r²SCAN+D4 relaxation (94 atoms, 54 k-points, 2 steps): 77 s on 16 vCPUs (Intel Xeon)"}, {"method": "r²SCAN+rVV10", "program": "our DFT code", "values": {"formation energy": -2.094, "cohesive energy": 5.69}, "vCPU_hours": 1.1, "longest_run": "Our DFT code, r²SCAN+rVV10 single point with band energies (94 atoms, 12 k-points, bands at 60 k-points): 46 s on 16 vCPUs (Intel Xeon)"}, {"method": "SCAN", "program": "VASP 6.6.1", "values": {"formation energy": -2.087}}], "hybrid functionals": [{"method": "B3LYP", "program": "our DFT code", "values": {"formation energy": -2.089}, "vCPU_hours": 3.1, "longest_run": "Our DFT code, B3LYP relaxation (94 atoms, 6 k-points, 9 steps): 2.5 min on 32 vCPUs (Intel Xeon)"}, {"method": "HSE06", "program": "our DFT code", "values": {"formation energy": -2.03}, "vCPU_hours": 2.4, "longest_run": "Our DFT code, HSE06 relaxation (94 atoms, 6 k-points, 10 steps): 87 s on 32 vCPUs (AMD EPYC)"}, {"method": "HSE06", "program": "VASP 6.6.1", "values": {"formation energy": -2.031}}, {"method": "HSE06+D3", "program": "our DFT code", "values": {"formation energy": -2.044}, "vCPU_hours": 3.2, "longest_run": "Our DFT code, HSE06+D3 relaxation (94 atoms, 6 k-points, 9 steps): 2.4 min on 32 vCPUs (AMD EPYC)"}, {"method": "HSEsol", "program": "our DFT code", "values": {"formation energy": -2.101}, "vCPU_hours": 13, "longest_run": "Our DFT code, HSEsol relaxation (94 atoms, 6 k-points, 11 steps): 15 min on 32 vCPUs (AMD EPYC)"}, {"method": "PBE0", "program": "our DFT code", "values": {"formation energy": -2.03}, "vCPU_hours": 2.9, "longest_run": "Our DFT code, PBE0 relaxation (94 atoms, 6 k-points, 8 steps): 2.6 min on 32 vCPUs (Intel Xeon)"}, {"method": "r²SCAN0", "program": "our DFT code", "values": {"formation energy": -2.117}, "vCPU_hours": 3.1, "longest_run": "Our DFT code, r²SCAN0 relaxation (94 atoms, 6 k-points, 9 steps): 2.6 min on 32 vCPUs (Intel Xeon)"}, {"method": "r²SCANh", "program": "our DFT code", "values": {"formation energy": -2.087}, "vCPU_hours": 2.7, "longest_run": "Our DFT code, r²SCANh relaxation (94 atoms, 6 k-points, 7 steps): 2.1 min on 32 vCPUs (Intel Xeon)"}]}, "without_a_value": [{"methods": ["AM05 in VASP"], "why": "It ran, and gave no value of this that we count. Its report says: Elemental O couldn't be calculated in AM05, so there is no formation energy."}, {"methods": ["r²SCAN in ABINIT"], "why": "It gave no result. Our own script stopped ABINIT's run of band energies, because its log had been silent for 30 minutes. But ABINIT logs only the first k-point of such a run, so it was probably still working. That is listed as an error, though the stop was ours."}, {"methods": ["r²SCAN-L in VASP"], "why": "Our set-up doesn't run it."}, {"methods": ["OFR2 in VASP"], "why": "Our set-up doesn't run it."}]}